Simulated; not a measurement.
{"formula": "Pr3Sb5O12", "space_group": "I-43m", "property": "refractive index and optical absorption", "method": {"name": "r²SCAN by independent particles, moved to HSE06's gap, without excitons, local fields, phonons or spin–orbit coupling", "program": "our DFT code"}, "notes": ["If p, d or f levels of Sb form a band edge, spin–orbit coupling mixes them, which can brighten a weak or forbidden transition, though not one that parity forbids. The 4f electrons of Pr are held in the core, so every transition from or to them is missing, and the real crystal can absorb light below these onsets.", "The remaining notes are on the crystal's structure and ground state.", "Pr is calculated as trivalent, with its 4f electrons held in the core, so their moment and levels are left out. Its PAW file is pslibrary's, regenerated with an added f projector that was set by agreement with VASP.", "Pr's filled 4f level can really lie above the anions' bands, and narrow the gap greatly.", "The gap in r²SCAN is usually too narrow, unless a real 4f level lies inside it.", "The ground state's values with spin–orbit coupling are our DFT code's without it, plus the changes that VASP finds in r²SCAN, since our DFT code can't add it with our PAW files that hold 4f electrons in the core."], "values": {"refractive_index_at_long_wavelengths": 2.09, "electronic_permittivity": 4.38, "refractive_index_at_589_nm": 2.17, "abbe_number": 21, "onset_of_direct_absorption_at_1_per_μm_eV": 4.28, "onset_above_band_gap_eV": 0.0, "onset_of_direct_absorption_at_10_per_μm_eV": 4.3, "direct_absorption_at_589_nm_per_μm": 0, "efficiency_of_an_ideal_solar_cell_0.5_μm_thick_by_direct_absorption_percent": 0.0}, "structure": {"cell": {"a": 11.112}, "sites": [["Pr", "12d", 0.25, 0.5, 0], ["Sb", "8c", 0.2476, 0.2476, 0.2476], ["Sb", "12e", 0.2797, 0, 0], ["O", "24g", 0.0971, 0.0971, 0.3897], ["O", "24g", 0.138, 0.138, 0.6671]], "relaxed_in": "r²SCAN", "starting_structure": "a measured one from the Crystallography Open Database"}, "ground_state": {"method": "r²SCAN", "program": "our DFT code", "energy_above_hull_meV_per_atom": 0, "magnetic_order_without_4f_moments": "none"}, "notes_on_the_results": {"notes": ["Every transition is moved up by 0.64 eV, which makes the least direct gap 4.28 eV, as in HSE06. That is also its band gap.", "The transition across r²SCAN's least direct gap, at N, is weak: its Kane energy 2|p|²/m is 0.41 eV, as a mean over polarisations. The first transition at that point whose mean Kane energy is 1 eV or more lies 0.12 eV higher. But absorption is strong just above that gap, so the transition across the least direct gap doesn't describe the edge.", "Up to 11 eV, the mean ε₂, smoothed by 0.1 eV, has 5 peaks, of which the lowest in energy and the most prominent are 3.9 at 4.5 eV, 5.0 at 5.4 eV, 4.7 at 6.5 eV and 5.2 at 8.0 eV.", "The onsets share the error of HSE06's gap. In our tests on crystals other than halides to which it gave 4 to 6 eV, HSE06 missed 14 measured band gaps by 0.4 eV on average, nearly always too narrow, and 28 edges of absorption by as much, either way."], "on_the_method": {"known_error": "We have no test with 4f electrons held in the core, and in our tests on 54 other crystals with direct gaps over 1.2 eV, it missed the refractive index measured below the gap by 3% on average."}}, "run_times": {"this_property": ["Our DFT code, HSE06 single point with band energies (40 atoms, 2×2×2 k-mesh, bands at 3 k-points): 3.9 min on 16 vCPUs (AMD EPYC).", "Our DFT code, r²SCAN single point with independent-particle optics (40 atoms, 3×3×3 k-mesh, 167 empty bands, k·p interpolation between the k-points): 4.6 min on 16 vCPUs (AMD EPYC).", "Our DFT code, r²SCAN single point with independent-particle optics (40 atoms, 3×3×3 k-mesh, 1 k-point for the optics, 105 empty bands): 67 s on 4 vCPUs (AMD EPYC).", "Together these used 2.3 vCPU-hours."]}}